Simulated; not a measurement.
{"material": "amorphous SiO₂/largely crystalline HfO₂ with an oxide layer of 75% Mg and 25% Sr", "family": "dipole layers between amorphous silica and largely crystalline hafnia", "design": {"dopant": "Sr", "codopant": "Mg", "share": 75}, "added_cations_1e14_per_cm2": {"Mg": 5.44, "Sr": 1.81}, "method": "Learned potentials made this structure. NEP89 quenched the two films, and PET-MAD relaxed them, and then, with every mass set to 25 u, melted the middle of the stack at 5000 K, held it at 3200 K for 4.5 ps, cooled it to 1400 K in 9 ps and then to 100 K, and relaxed it. r²SCAN at 500 eV (PAW, Γ point, dipole correction) then relaxed it for up to 12 steps, towards 0.12 eV/Å. Atoms tagged 0 stayed where the potentials put them, and those tagged 2 moved as one body. The undoped stacks' and crystalline oxides' values were calculated beforehand in the DFT code, with the same PAW files. A threshold shift is the vacuum step of a blank, which is the same stack with a layer of HfO₂, less this stack's.", "check_against_measurements": "This method missed its check: for six elements, differences between mean shifts were 0.32 V off, where 0.25 was allowed and predicting no change gives 0.44. That supports a large change's direction, and not its size. The other quantities are unchecked. Measured with Sr alone, in other stacks: the most negative of five caps of unknown dose (Kirsch et al., Applied Physics Letters, 2008), whose shifts were 0.25 to 0.6 V in size (Sivasubramani et al., VLSI Symposium 2007).", "limits": "There is no silicon channel, gate metal or fixed charge, and the layer was put at the interface by hand. The potentials have no explicit long-range electrostatics. PET-MAD's energies favour large dipoles more than r²SCAN's do, so it probably exaggerates differences between layers. The slab's free faces can set its gap. The melt's height is fixed by an assumed volume for each oxide, which the added thickness mostly repeats.", "note": "This is one small glass. Its step scatters from glass to glass by 0.6 to 1.2 V, depending on the layer, so only the mean of many is a prediction. A state's shares are as the DFT code divides it among the atoms, and another division would give other shares.", "zero_of_the_shifts": "The blank only adds HfO₂ to HfO₂, which should shift nothing, yet its vacuum step lies 0.26 ± 0.05 V from that of the stack with no layer, for an unknown cause. So the zero of these shifts is unsure by about that much, and those from the blank were mostly more negative than the measured ones.", "threshold_shift_of_all_cells_V": {"mean": -0.595, "standard_error": 0.08, "cells": 128, "mean_from_the_stack_with_no_layer": -0.33}, "r2SCAN": {"vacuum_step_hafnia_less_silica_eV": -0.655, "slab_gap_eV": 4.13, "highest_filled_state_shares": {"Si": 0.02, "O": 0.95, "Hf": 0.02, "Mg": 0.01, "Sr": 0.0}, "lowest_empty_state_shares": {"Si": 0.17, "O": 0.63, "Hf": 0.04, "Mg": 0.13, "Sr": 0.04}, "threshold_shift_V": -1.14, "largest_force_left_eV_per_angstrom": 0.254, "dopants": {"Mg": {"effective_coordination_number": 3.87, "oxygen_bond_angstrom": 2.006, "share_of_its_oxygens_on_Si": 0.52, "share_of_its_oxygens_on_Hf": 0.67}, "Sr": {"effective_coordination_number": 4.47, "oxygen_bond_angstrom": 2.545, "share_of_its_oxygens_on_Si": 0.45, "share_of_its_oxygens_on_Hf": 0.55}}, "Si_O_Si_bridges": 44, "oxygens_on_one_Si": 9, "O_O_bonds": 0}, "structure_from_the_learned_potentials": {"cell_angstrom": [10.5, 10.5, 28.0], "elements": "Si O O Si O O Si O O O O O O O O O O O Si Si O Si O O O O Si Si O O Si O O Si Si O Si O Si Si O O O O Si Si O O O O O O O Si Si O O O Si Si Si O O Si O O O Si O O O Si O O O O Hf O O O O Hf O O O O Hf O O O O O O Hf O Hf O O Hf O O O O Hf Hf Hf Hf Hf O Hf Hf Hf Hf O Hf Hf Hf O Hf O O O O Hf O Hf O O O O O O O O O O Hf O O Hf O Hf O O Mg Mg O O Sr O O O Mg O O O Mg Mg Mg Sr", "tags": "0010011010001101100100001001101110110010011110000110110111001001011101011112112111121122221212222122122211212111212211221112211122121222112221121111111111111111", "positions_angstrom": [[9.808, 4.388, 6.057], [6.827, 3.411, 7.851], [10.155, 6.189, 12.714], [0.954, 9.727, 6.505], [6.502, 7.398, 5.509], [4.711, 6.912, 10.23], [2.993, 4.484, 9.206], [2.878, 5.903, 8.413], [8.376, 7.877, 9.837], [0.759, 0.532, 5.519], [5.803, 4.938, 6.061], [9.678, 7.114, 7.513], [6.099, 4.421, 13.002], [2.594, 9.915, 11.167], [9.866, 4.404, 7.672], [2.96, 8.37, 9.082], [7.003, 2.164, 11.841], [4.779, 7.23, 7.346], [6.358, 0.833, 6.493], [0.383, 2.281, 11.39], [8.28, 4.0, 5.663], [10.03, 7.358, 5.95], [0.396, 3.266, 5.565], [7.738, 0.859, 7.392], [6.275, 4.181, 10.327], [0.888, 8.255, 5.824], [6.811, 3.658, 6.255], [9.391, 9.169, 10.428], [10.251, 1.015, 12.126], [4.859, 0.7, 7.209], [0.021, 4.007, 9.1], [2.34, 7.314, 11.381], [6.156, 0.526, 13.824], [3.263, 0.778, 7.643], [5.814, 3.217, 9.106], [3.179, 4.838, 10.79], [3.914, 7.117, 8.689], [10.159, 9.804, 7.527], [6.009, 1.075, 11.132], [6.037, 6.415, 6.704], [4.265, 3.652, 8.67], [0.338, 3.694, 12.282], [5.95, 1.675, 9.582], [1.606, 3.759, 8.9], [3.599, 6.26, 11.478], [0.844, 1.93, 6.37], [7.196, 6.24, 7.863], [6.655, 10.052, 5.512], [10.175, 5.834, 5.383], [1.964, 2.01, 11.225], [10.238, 5.232, 10.149], [2.39, 1.992, 6.933], [0.447, 8.718, 10.169], [3.074, 0.912, 10.817], [7.415, 8.677, 5.906], [9.047, 9.102, 11.981], [10.088, 2.698, 10.02], [3.212, 0.965, 9.218], [9.21, 0.554, 8.039], [8.287, 7.394, 8.281], [0.158, 0.337, 13.608], [6.299, 2.237, 5.648], [8.869, 8.301, 5.262], [2.045, 8.599, 10.426], [10.222, 1.77, 7.569], [8.374, 4.484, 11.9], [6.477, 10.04, 11.245], [6.897, 3.789, 11.801], [7.6, 8.695, 7.548], [9.037, 0.039, 9.594], [2.43, 9.941, 7.173], [9.899, 4.99, 11.736], [6.026, 5.4, 19.086], [5.653, 3.446, 15.514], [7.138, 9.035, 15.452], [6.156, 9.032, 22.727], [2.477, 4.186, 17.003], [2.394, 8.06, 18.628], [2.658, 9.035, 22.729], [0.019, 8.206, 17.748], [9.722, 0.095, 19.107], [10.114, 1.899, 16.239], [8.227, 0.681, 16.737], [4.402, 6.63, 20.725], [2.615, 5.428, 19.001], [5.916, 7.89, 18.802], [4.401, 2.632, 22.301], [9.654, 6.594, 22.686], [0.904, 9.354, 20.916], [2.654, 3.78, 22.738], [9.534, 5.712, 18.982], [6.152, 1.339, 22.672], [6.399, 2.578, 18.335], [2.655, 10.469, 21.195], [0.897, 1.384, 20.716], [6.156, 10.47, 21.199], [4.4, 1.379, 20.715], [7.993, 8.397, 17.683], [9.656, 10.474, 21.202], [9.656, 9.037, 22.734], [9.516, 7.716, 14.951], [4.405, 9.352, 20.91], [7.905, 1.383, 20.72], [4.406, 7.886, 22.305], [1.004, 9.871, 18.404], [8.05, 1.419, 18.597], [0.902, 2.632, 22.306], [4.525, 1.32, 18.527], [6.149, 3.78, 22.728], [0.898, 6.618, 18.607], [7.633, 6.675, 18.623], [5.804, 4.22, 17.332], [7.907, 7.886, 22.306], [6.221, 0.095, 19.024], [6.153, 5.22, 21.205], [2.653, 5.221, 21.211], [4.154, 6.976, 18.498], [9.238, 2.824, 17.918], [0.905, 7.888, 22.311], [9.652, 1.341, 22.676], [4.236, 5.608, 16.909], [2.78, 0.26, 18.971], [4.433, 8.216, 16.784], [9.654, 5.224, 21.212], [7.908, 6.632, 20.724], [9.201, 9.14, 16.219], [7.574, 5.414, 16.972], [2.662, 4.33, 14.965], [7.905, 4.106, 20.919], [7.908, 9.355, 20.913], [5.065, 0.515, 16.767], [2.655, 6.593, 22.682], [3.967, 6.111, 13.012], [2.65, 1.338, 22.667], [0.904, 4.107, 20.924], [6.158, 6.59, 22.676], [7.378, 9.625, 13.491], [0.405, 10.444, 16.62], [4.4, 4.103, 20.914], [7.903, 2.634, 22.306], [9.652, 3.783, 22.738], [6.074, 9.255, 17.205], [1.291, 2.64, 17.006], [0.9, 6.635, 20.728], [6.442, 8.082, 11.068], [9.503, 4.628, 17.125], [9.216, 10.477, 14.362], [0.909, 5.525, 16.943], [3.089, 7.252, 15.055], [0.746, 1.629, 14.409], [3.986, 3.125, 17.886], [4.433, 1.282, 11.586], [6.053, 1.533, 15.397], [6.751, 7.796, 12.92], [9.741, 3.686, 15.347], [1.029, 9.495, 13.535], [0.918, 3.615, 14.264], [10.286, 8.04, 13.193], [4.502, 4.336, 14.08], [7.84, 5.971, 14.256]]}, "structure_after_r2SCAN": {"cell_angstrom": [10.5, 10.5, 28.0], "elements": "Si O O Si O O Si O O O O O O O O O O O Si Si O Si O O O O Si Si O O Si O O Si Si O Si O Si Si O O O O Si Si O O O O O O O Si Si O O O Si Si Si O O Si O O O Si O O O Si O O O O Hf O O O O Hf O O O O Hf O O O O O O Hf O Hf O O Hf O O O O Hf Hf Hf Hf Hf O Hf Hf Hf Hf O Hf Hf Hf O Hf O O O O Hf O Hf O O O O O O O O O O Hf O O Hf O Hf O O Mg Mg O O Sr O O O Mg O O O Mg Mg Mg Sr", "tags": "0010011010001101100100001001101110110010011110000110110111001001011101011112112111121122221212222122122211212111212211221112211122121222112221121111111111111111", "positions_angstrom": [[9.808, 4.388, 6.057], [6.827, 3.411, 7.851], [10.284, 6.237, 12.722], [0.954, 9.727, 6.505], [6.502, 7.398, 5.509], [4.703, 6.949, 10.203], [3.004, 4.486, 9.209], [2.878, 5.903, 8.413], [8.379, 7.896, 9.821], [0.759, 0.532, 5.519], [5.803, 4.938, 6.061], [9.678, 7.114, 7.513], [5.957, 4.553, 12.838], [2.557, 9.972, 11.162], [9.866, 4.404, 7.672], [2.967, 8.391, 9.06], [7.146, 2.393, 11.766], [4.779, 7.23, 7.346], [6.358, 0.833, 6.493], [0.332, 2.316, 11.316], [8.28, 4.0, 5.663], [10.03, 7.358, 5.95], [0.396, 3.266, 5.565], [7.738, 0.859, 7.392], [6.289, 4.339, 10.213], [0.888, 8.255, 5.824], [6.811, 3.658, 6.255], [9.387, 9.192, 10.381], [10.261, 0.983, 11.98], [4.859, 0.7, 7.209], [0.02, 4.058, 9.097], [2.329, 7.378, 11.343], [6.121, 0.772, 13.239], [3.263, 0.778, 7.643], [5.822, 3.213, 9.136], [3.182, 4.886, 10.792], [3.914, 7.117, 8.689], [10.159, 9.804, 7.527], [6.022, 1.167, 11.46], [6.037, 6.415, 6.704], [4.265, 3.652, 8.67], [0.201, 3.722, 12.199], [5.912, 1.747, 9.761], [1.6, 3.788, 8.908], [3.589, 6.327, 11.435], [0.844, 1.93, 6.37], [7.196, 6.24, 7.863], [6.655, 10.052, 5.512], [10.175, 5.834, 5.383], [1.918, 2.087, 11.148], [10.239, 5.307, 10.121], [2.39, 1.992, 6.933], [0.441, 8.752, 10.122], [3.051, 0.983, 10.809], [7.415, 8.677, 5.906], [9.019, 9.131, 11.924], [10.032, 2.745, 9.958], [3.203, 0.958, 9.212], [9.21, 0.554, 8.039], [8.287, 7.394, 8.281], [0.039, 0.441, 13.533], [6.299, 2.237, 5.648], [8.869, 8.301, 5.262], [2.04, 8.658, 10.384], [10.222, 1.77, 7.569], [8.299, 4.801, 11.853], [6.512, 10.098, 11.168], [6.878, 3.975, 11.695], [7.6, 8.695, 7.548], [9.028, 0.061, 9.581], [2.43, 9.941, 7.173], [9.88, 5.099, 11.707], [5.654, 5.616, 18.769], [5.438, 3.497, 15.273], [6.667, 9.545, 15.179], [5.756, 9.268, 22.402], [2.149, 4.471, 16.719], [1.991, 8.297, 18.333], [2.257, 9.27, 22.404], [-0.398, 8.449, 17.435], [9.291, 0.3, 18.79], [9.725, 2.128, 15.937], [7.866, 0.956, 16.423], [4.002, 6.865, 20.4], [2.223, 5.666, 18.665], [5.519, 8.097, 18.516], [4.0, 2.867, 21.976], [9.254, 6.829, 22.361], [0.504, 9.59, 20.591], [2.254, 4.016, 22.413], [9.154, 5.941, 18.658], [5.751, 1.574, 22.347], [5.998, 2.801, 18.134], [2.254, 10.705, 20.87], [0.496, 1.619, 20.391], [5.756, 10.705, 20.874], [4.0, 1.614, 20.39], [7.554, 8.598, 17.342], [9.255, 10.709, 20.877], [9.256, 9.272, 22.408], [8.861, 8.102, 14.607], [4.005, 9.588, 20.585], [7.504, 1.618, 20.394], [4.006, 8.121, 21.98], [0.634, 10.086, 18.161], [7.664, 1.664, 18.312], [0.501, 2.867, 21.981], [4.142, 1.561, 18.2], [5.749, 4.016, 22.404], [0.503, 6.858, 18.272], [7.238, 6.878, 18.307], [5.458, 4.393, 17.036], [7.507, 8.121, 21.981], [5.822, 0.304, 18.698], [5.752, 5.456, 20.88], [2.253, 5.456, 20.886], [3.774, 7.188, 18.186], [8.86, 3.047, 17.639], [0.505, 8.123, 21.986], [9.252, 1.576, 22.351], [3.95, 5.819, 16.61], [2.395, 0.504, 18.644], [4.019, 8.454, 16.498], [9.254, 5.459, 20.887], [7.507, 6.867, 20.399], [8.811, 9.458, 16.028], [7.228, 5.6, 16.671], [2.437, 4.496, 14.718], [7.505, 4.341, 20.594], [7.508, 9.59, 20.588], [4.69, 0.764, 16.436], [2.254, 6.828, 22.357], [3.94, 6.272, 12.97], [2.25, 1.574, 22.342], [0.503, 4.342, 20.599], [5.757, 6.825, 22.351], [7.3, 9.616, 13.243], [0.043, 10.717, 16.408], [3.999, 4.338, 20.588], [7.502, 2.87, 21.981], [9.251, 4.018, 22.413], [5.644, 9.495, 16.952], [0.866, 3.007, 16.674], [0.5, 6.87, 20.403], [6.355, 8.158, 10.889], [9.183, 4.822, 16.856], [9.024, 10.74, 14.181], [0.541, 5.806, 16.586], [2.796, 7.663, 14.628], [0.58, 1.788, 14.259], [3.613, 3.354, 17.568], [4.351, 1.385, 11.629], [5.895, 1.554, 15.03], [6.617, 7.844, 12.736], [9.351, 3.894, 15.02], [0.865, 9.546, 13.62], [0.694, 3.79, 14.15], [10.134, 8.09, 13.156], [4.31, 4.47, 13.906], [7.595, 5.982, 14.116]]}, "run_times": ["melt and quench of 2 cells with the learned potential PET-MAD, 64 runs (160 atoms): 2,382 to 5,599 s each on 4 vCPUs (AMD EPYC, Intel Xeon).", "r²SCAN relaxation, 128 runs (160 atoms): 110 to 929 s each on 16 vCPUs (AMD EPYC, Intel Xeon).", "HSE06 single point, 4 runs (160 atoms): 426 to 671 s each on 16 vCPUs (AMD EPYC)."]}